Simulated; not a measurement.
{"formula": "LaRuRhP2", "space_group": "I-4m2", "property": "plasma frequency and Fermi velocity", "method": {"name": "r²SCAN", "program": "The DFT code and BoltzTraP2 26.3.1", "known_error": "In our tests on 28 metals, its plasma frequencies missed the measured ones by 13% in the median and were mostly too high, most of all in the magnets Fe and FeSn, at 1.7 and 2.6 times the measured."}, "notes": ["BoltzTraP2 interpolated the bands from 210 irreducible k-points. The sums over the Fermi surface are at 300 K, without spin–orbit coupling. The plasma frequency is Drude's, unscreened. All electrons are taken to have one mean free path λ, which isn't calculated. Correlations that make electrons heavier are left out."], "structure": {"cell": {"a": 3.947, "c": 11.49}, "sites": [["La", "2a", 0, 0, 0], ["Ru", "2c", 0, 0.5, 0.25], ["Rh", "2d", 0, 0.5, 0.75], ["P", "4e", 0, 0, 0.3576]], "relaxed_in": "r²SCAN", "starting_structure": "a calculated one from the Alexandria database"}, "values": {"plasma_frequency_eV": 3.92, "rms_fermi_velocity_1e5_m_per_s": 5.54, "resistivity_times_mean_free_path_1e-16_ohm_m2": 18.3, "lowest_plasma_frequency_eV": 3.82, "highest_plasma_frequency_eV": 4.11, "resistivity_times_mean_free_path_along_best_axis_1e-16_ohm_m2": 15.2, "resistivity_times_mean_free_path_along_worst_axis_1e-16_ohm_m2": 20.4}, "ground_state": {"method": "r²SCAN", "program": "dft", "energy_above_hull_meV_per_atom": 5, "magnetic_order": "none"}, "notes_on_the_results": {"notes": ["The plasma frequency is 3.82 eV in the ab plane and 4.11 along c, with a root mean square of 3.92. On their own k-mesh, these sums have 0.34 states per eV and atom at the Fermi level.", "The resistivity times λ is 20.4 × 10⁻¹⁶ Ω m² in the ab plane and 15.2 along c, with a harmonic mean of 18.3."]}, "run_times": {"this_property": ["r²SCAN single point with band energies, 3 runs (5 atoms, 512 k-points): from 12 s (bands at 87 k-points) to 24 s (bands at 320 k-points) on 4 vCPUs (AMD EPYC), summing to 53 s.", "BoltzTraP2, band interpolation and Boltzmann transport, 2 runs (5 atoms, 4 bands): 6 s (210 irreducible k-points) and 7 s (87 irreducible k-points) on 4 vCPUs (AMD EPYC).", "Together these used 4.4 vCPU-minutes."]}}